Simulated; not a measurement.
{"formula": "Cs2HgSe2", "space_group": "Pbam", "property": "relaxed structure and ground state", "method": {"name": "SCAN", "program": "VASP 6.6.1", "in_general": "The crystal is relaxed with density functional theory in VASP, a plane-wave PAW code, using SCAN, a meta-GGA functional, with spin. DFT starts from a learned potential's guess (PET-MAD or PET-OMat) where that lies near the starting structure, and from the starting structure too where the guess goes far. A few collinear magnetic orders are tried wherever a moment survives, and the relaxation keeps the starting symmetry unless such an order lowers it. All this is at 0 K, for perfectly ordered crystals, without zero-point energy, spin–orbit coupling, a Hubbard U or long-range dispersion forces. VASP gives the energies, forces and stresses, and our own optimiser moves the atoms and the cell, with the stress corrected for the finite cutoff."}, "structure": {"cell": {"a": 8.274, "b": 10.411, "c": 4.781}, "sites": [["Cs", "4g", 0.1061, 0.3309, 0], ["Hg", "2b", 0, 0, 0.5], ["Se", "4h", 0.2311, 0.5914, 0.5]], "relaxed_in": "SCAN", "starting_structure": "a measured one from the Crystallography Open Database", "before_relaxation": {"space_group": "Pbam", "cell": {"a": 8.185, "b": 10.33, "c": 4.711}, "sites": [["Cs", "4g", 0.1078, 0.3331, 0], ["Hg", "2b", 0, 0, 0.5], ["Se", "4h", 0.2302, 0.5944, 0.5]]}}, "values": {"volume_Å3_per_atom": 41.19, "density_g_per_cm3": 5.03, "formation_energy_eV_per_atom": -1.039, "band_gap_eV": 2.29, "least_direct_gap_eV": 2.31, "magnetic_order": "none"}, "measured": ["Measured at 100 K: a = 8.185 Å, b = 10.330 Å and c = 4.711 Å (Donsbach and Dehnen, Inorganic Chemistry Frontiers, 2016; COD 4349600). The relaxed volume is 3.4% larger. In the measured cell, the relaxed fractional coordinates put every atom within 0.04 Å of its measured place."], "notes_on_the_results": {"notes": ["Relaxed Cs₂HgSe₂: space group Pbam, 10 atoms in the primitive cell, 41.19 Å³ per atom, 5.03 g/cm³", "Neighbours: Cs has 6 Se (2 at 3.71 and 4 at 3.76 Å) [distorted CsSe₆ trigonal prism]. Hg has 2 Se at 2.42 Å (180° apart). Se has 1 Hg at 2.42 Å and 6 Cs (2 at 3.71 and 4 at 3.76 Å). The shortest Cs–Cs distance is 3.93 Å.", "Formation energy: −1.039 eV per atom, from bcc Cs (space group Im-3m), simple cubic Hg (space group Pm-3m; SCAN puts this form 1 meV per atom lower than α-Hg) and trigonal Se (space group P3_121).", "Magnetism: no moments survive from a start with parallel spins.", "Band gap (SCAN): 2.29 eV, indirect, from a point near k = (0.39, 0, 0) to Γ. At their nearest, the two edges' k-points lie 0.30 Å⁻¹ apart. The least direct gap is 2.31 eV, at Γ. Here k is in the reciprocal axes of the conventional cell."]}, "run_times": {"this_calculation": ["VASP, SCAN single point (10 atoms, 12 k-points, spin-polarised, light settings): 3.3 min on 4 vCPUs (AMD EPYC).", "The learned potential PET-OMat, finite-difference Hessian to precondition DFT's relaxation, 2 runs (10 atoms): 8 to 10 s each on 4 vCPUs.", "VASP, SCAN relaxation (10 atoms, 12 k-points, 5 steps): 9.8 min on 4 vCPUs (AMD EPYC).", "VASP, SCAN relaxation (10 atoms, 60 k-points, 3 steps): 4.8 min on 16 vCPUs (Intel Xeon).", "VASP, SCAN single point with band energies (10 atoms, 45 k-points, bands at 81 k-points): 7.4 min on 16 vCPUs (Intel Xeon).", "Together these used 4.2 vCPU-hours."]}}